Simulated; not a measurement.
{"formula": "Cs3HSe2O8", "space_group": "C2/m", "property": "band gap", "method": {"name": "HSE06, without phonons or spin–orbit coupling, but for the values that name the coupling", "program": "dft"}, "notes": ["Coordinates of k are in the reciprocal axes of the conventional cell."], "structure": {"cell": {"a": 10.932, "b": 6.382, "c": 8.458, "beta": 112.09}, "sites": [["Cs", "2a", 0, 0, 0], ["Cs", "4i", 0.1973, 0, 0.609], ["H", "2b", 0, 0.5, 0], ["Se", "4i", 0.4301, 0, 0.2358], ["O", "4i", 0.2893, 0, 0.2608], ["O", "4i", 0.3961, 0, 0.0214], ["O", "8j", 0.0165, 0.2875, 0.3112]], "relaxed_in": "r²SCAN", "starting_structure": "a calculated one from the Materials Project"}, "values": {"band_gap_eV": 6.07, "gap_type": "indirect, but nearly direct", "valence_top_at": "zone-boundary point k = (0.5, 0.5, 0)", "conduction_bottom_at": "Γ", "least_direct_gap_eV": 6.08, "least_direct_gap_at": "Γ", "band_gap_with_spin_orbit_eV": 6.07}, "ground_state": {"method": "r²SCAN", "program": "dft", "energy_above_hull_meV_per_atom": 0, "band_gap_eV": 4.83, "magnetic_order": "none"}, "notes_on_the_results": {"notes": ["Spin–orbit coupling doesn't change the gap in r²SCAN on this structure, and so is taken not to change HSE06's."], "on_the_method": {"known_error": "In our tests on 19 crystals other than halides to which it gave over 6 eV, HSE06 missed the measured gap, mostly an edge of absorption, by 0.65 eV on average, and was usually too narrow."}}, "run_times": {"this_property": ["HSE06 single point with band energies (14 atoms, 18 k-points, bands at 6 k-points): 17 s on 16 vCPUs (AMD EPYC).", "r²SCAN+SOC single point with band energies (14 atoms, 30 k-points, with a search for the band edges over many further k-points): 21 s on 16 vCPUs (AMD EPYC).", "Together these used 10 vCPU-minutes.", "Of these, the runs added for a study of the band edges with spin–orbit coupling (methods run: r²SCAN+SOC) used 5.6 vCPU-minutes.", "A calculation may also rest on runs that weren't added for it."]}}